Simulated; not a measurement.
{"formula": "Ag3PO4", "space_group": "Pmn2_1", "property": "Seebeck coefficient against doping and temperature", "of": {"carriers": "holes"}, "method": {"name": "Boltzmann equation at a constant relaxation time, on r²SCAN's bands with spin–orbit coupling", "program": "The DFT code and BoltzTraP2 26.3.1", "known_error": "In our tests on 18 doped crystals with gaps under 1 eV in r²SCAN, it missed 76 measured coefficients by 24 μV/K in the median, and nine in ten by under 100."}, "notes": ["BoltzTraP2 interpolated the bands from 146 k-points that symmetry leaves distinct, and misses further points near the edges by about 1 meV.", "Each mass is that of one parabolic band with as many holes and the same conductivity or Seebeck coefficient. Those are of the holes alone, and count the undoped crystal's own among them.", "The values without an axis are for grains of all orientations side by side.", "While one sign of carrier conducts, the coefficient depends on how the relaxation time changes with energy, and not on its length. The second set of values has scattering in proportion to the density of states, which in doped crystals missed measurements by more, nearly always falling short, and sometimes had the wrong sign.", "Doping only moves the Fermi level in the static crystal's bands, which is crude at 10²¹ per cm³. Phonon drag and polarons are left out, and whether the crystal can be so doped or so heated isn't calculated.", "The remaining notes are on the crystal's structure and ground state.", "r²SCAN puts Cu's and Ag's filled d levels too high, so such a compound's gap is typically 0.8 to 1.5 eV too narrow, and can close."], "caution": "Some of these results are doubtful; see the notes after them.", "structure": {"cell": {"a": 6.737, "b": 6.17, "c": 5.415}, "sites": [["Ag", "2a", 0, 0.1896, 0], ["Ag", "4b", 0.2128, 0.2924, 0.4663], ["P", "2a", 0, 0.7933, 0.4612], ["O", "2a", 0, 0.0129, 0.5976], ["O", "2a", 0, 0.8275, 0.179], ["O", "4b", 0.1872, 0.6629, 0.5385]], "relaxed_in": "r²SCAN", "starting_structure": "a calculated one from the Open Quantum Materials Database"}, "values": {"net_doping_per_cm3": [1e+18, 1e+19, 1e+20, 1e+21], "seebeck_coefficient_microvolt_per_K": {"300 K": [750, 552, 354, 162], "600 K": [63, 600, 419, 223], "900 K": [-318, -131, 418, 253]}, "seebeck_coefficient_with_scattering_by_density_of_states_microvolt_per_K": {"300 K": [720, 522, 326, 139], "600 K": [-615, -72, 383, 200], "900 K": [-353, -417, -265, 215]}, "seebeck_coefficient_by_axis_microvolt_per_K": {"a": {"300 K": [723, 525, 328, 145], "600 K": [-366, 573, 440, 253], "900 K": [-374, -331, 396, 306]}, "b": {"300 K": [755, 557, 359, 165], "600 K": [346, 605, 415, 216], "900 K": [-235, 63, 420, 236]}, "c": {"300 K": [728, 530, 332, 140], "600 K": [-359, 579, 444, 259], "900 K": [-373, -320, 423, 329]}}, "conductivity_over_relaxation_time_1e18_per_ohm_m_s": {"300 K": [0.0061, 0.061, 0.61, 5.7], "600 K": [0.011, 0.051, 0.5, 4.8], "900 K": [0.28, 0.16, 0.44, 4.1]}, "conductivity_over_relaxation_time_by_axis_1e18_per_ohm_m_s": {"a": {"300 K": [0.0019, 0.019, 0.19, 1.5], "600 K": [0.0078, 0.016, 0.15, 1.4], "900 K": [0.29, 0.14, 0.17, 1.5]}, "b": {"300 K": [0.015, 0.15, 1.5, 14], "600 K": [0.02, 0.13, 1.3, 12], "900 K": [0.34, 0.24, 1.0, 9.7]}, "c": {"300 K": [0.0013, 0.013, 0.13, 1.1], "600 K": [0.0053, 0.011, 0.1, 1.0], "900 K": [0.2, 0.099, 0.12, 1.1]}}, "undoped_seebeck_coefficient_microvolt_per_K": {"600 K": -465, "900 K": -325}, "undoped_seebeck_coefficient_with_scattering_by_density_of_states_microvolt_per_K": {"600 K": -523, "900 K": -344}, "undoped_seebeck_coefficient_by_axis_microvolt_per_K": {"a": {"600 K": -543, "900 K": -371}, "b": {"600 K": -350, "900 K": -255}, "c": {"600 K": -544, "900 K": -371}}, "undoped_conductivity_over_relaxation_time_1e18_per_ohm_m_s": {"600 K": 0.021, "900 K": 0.3}, "undoped_conductivity_over_relaxation_time_by_axis_1e18_per_ohm_m_s": {"a": {"600 K": 0.022, "900 K": 0.32}, "b": {"600 K": 0.026, "900 K": 0.36}, "c": {"600 K": 0.015, "900 K": 0.22}}, "undoped_carriers_of_each_sign_per_cm3": {"600 K": 3e+17, "900 K": 4.6e+18}, "fermi_level_below_the_valence_band_top_eV": {"300 K": [-0.17, -0.11, -0.05, 0.02], "600 K": [-0.38, -0.27, -0.15, -0.02], "900 K": [-0.5, -0.43, -0.26, -0.08]}, "conductivity_mass_in_electron_masses": {"300 K": [4.6, 4.6, 4.6, 5.0], "600 K": [5.6, 5.6, 5.6, 5.8], "900 K": [6.6, 6.6, 6.6, 6.9]}, "seebeck_mass_in_electron_masses": {"300 K": [7.3, 7.3, 7.2, 6.8], "600 K": [6.1, 6.1, 6.1, 5.8], "900 K": [5.2, 5.2, 5.2, 5.0]}, "highest_power_factor_over_relaxation_time_1e10_W_per_m_K2_s": {"300 K": 15, "600 K": 24, "900 K": 26}, "doping_at_that_power_factor_per_cm3": {"300 K": 9e+20, "600 K": 1e+21, "900 K": 1e+21}, "seebeck_coefficient_at_that_power_factor_microvolt_per_K": {"300 K": 171, "600 K": 223, "900 K": 253}, "gap_of_these_bands_eV": 0.66}, "ground_state": {"method": "r²SCAN", "program": "dft", "energy_above_hull_meV_per_atom": 24, "magnetic_order": "none"}, "notes_on_the_results": {"notes": ["The undoped crystal's own electrons and holes change the coefficient by 10 μV/K or more up to 10¹⁹ per cm³ at 600 K and up to 10²⁰ at 900 K, and the second set's often at heavier doping and lower temperature too. Those values, of which some even have their sign reversed, hang on the gap, and on giving electrons and holes the same relaxation time. r²SCAN usually makes a gap too narrow. HSE06 gives these bands a gap of 1.85 eV.", "The bands have a gap of 0.66 eV, against a gap of 0.69 eV without spin–orbit coupling.", "Within 0.3 eV of their top, the valence bands have maxima at Γ (one valley), at the zone-boundary point k = (0, 0, 0.5) (one valley, 0.06 eV lower), at the zone-boundary point k = (0.5, 0, 0) (one valley, 0.08 eV lower), at the zone-boundary point k = (0.5, 0.5, 0.5) (one valley, in one spin–orbit branch, 0.19 eV lower) and further off at other points. Here k is in the reciprocal axes of the conventional cell. Valleys with a barrier of under 15 meV between them count as one. Where the coupling parts the spins, a valley that is named for a point may lie beside it.", "The undoped values hang on the gap, and the coefficient above all on the assumption that electrons and holes have the same relaxation time. At 300 K the gap is too wide for the sums to give them.", "The highest power factor is sought among the dopings of 10¹⁷ to 10²¹ per cm³ that give the coefficient the carriers' own sign, and leave the Fermi level within 0.5 eV of the gap. At 600 and 900 K it is still rising at one of those limits.", "The remaining notes are on the crystal's structure and ground state.", "The crystal lies 24 meV per atom above another structure of this formula, one built by analogy with a form of Ag₃VO₄, in space group C2/c.", "Another structure of this formula, a measured one (COD 1007043) in space group P-43n, lies 12 meV per atom below the crystal."]}, "run_times": {"this_property": ["r²SCAN+SOC single point with band energies, 3 runs (16 atoms, 96 k-points): from 25 s (bands at 39 k-points) to 56 s (bands at 110 k-points) on 16 vCPUs (AMD EPYC), summing to 1.9 min.", "BoltzTraP2, band interpolation and Boltzmann transport (16 atoms, 26 bands, 146 irreducible k-points): 9 s on 4 vCPUs (AMD EPYC).", "BoltzTraP2, band interpolation and search for valleys (16 atoms, 26 bands, 146 irreducible k-points): 3 s on 4 vCPUs (AMD EPYC).", "Together these used 31 vCPU-minutes."]}}